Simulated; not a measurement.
{"series": "Guests making the same hops into vacancies of amorphous Ru₅₀Zr₅₀, in which only the guest changes", "guest": "Al", "host": "amorphous Ru₅₀Zr₅₀", "what": "One Al atom on a site of Ru or Zr, hopping into a vacancy of that site's element beside it. A real glass needn't diffuse by vacancies, which can close up, above all when it's warm.", "method": "Plane-wave PAW DFT in our DFT code, in neutral cells at the host's own lattice, with a Gaussian smearing of 0.1 eV and no vibrational terms. r²SCAN relaxed the atoms to about 0.025 eV/Å, and ran climbing-image elastic bands to 0.06, at the one k-point (¼, ¼, ¼) and without the program's default test that a top has only one unstable direction. Its energies are single points with a search for lower electronic states, on a shifted 2×2×2 mesh, with a smooth cutoff centred on 510 eV, and are extrapolated to no smearing. PBEsol and RPBE have the same structures, scaled to the host's volume in that functional, with no relaxation or search of their own, so a very low barrier can come out negative. They start from r²SCAN's state, or for a foreign guest from V to Ni afresh, with a moment on it.", "search": "The learned potential PET-MAD-S 1.6 tried 24 random vacancies, each with up to three of its nearest like atoms. 14 stayed open at both ends of a hop with a barrier, and each took its easiest such hop. r²SCAN ran 12 of them for the host's own atom, and these are among those that it confirmed. So they aren't a fair sample of all its sites, and probably favour that atom over a guest. A guest starts from that atom's band. The potential also relaxed three bowed paths for it, and r²SCAN ran the lowest that went another way, if that was about as low. Other neighbours' hops, and the vacancy's way back round the guest, weren't tried.", "definitions": "The substitution energy is that of exchanging a host atom for the guest, with both elements as reservoirs. It and the binding count from any lower state to which the host relaxed once its atom was put back (host_settled_by_eV). A vacancy's formation energy is against its own element too. The binding is positive where the guest makes the vacancy cheaper to form. The barrier is the path's top over its start. The activation over the host's own atom is the guest's barrier, less that atom's on the same hop and less the binding. An element's reference is its crystal, relaxed in each functional: face-centred cubic Al; hexagonal close-packed Ru; hexagonal close-packed Zr. A rate is (kT/h) exp(−barrier/kT), with that prefactor assumed, for a guest that is already at the start. It ignores the hop back, and so is no rate of diffusion. Neighbours lie within 0.45 Å of the sum of the two covalent radii. Charges and volumes are Bader's, and are null where the program warned of unstable basins at or beside the guest, and for Be, whose charges proved erratic. Moments are Hirshfeld's, and in a host that is otherwise no magnet a small one on the cell alone may be an artefact. atoms_near lists those within 3.6 Å of the guest, by their x, y and z from it in Å. band is at the one k-point, and gives each image's distance of the guest from its start in Å, and its energy in eV. Of the other bands, an unfinished one was usually stopped as too high, so its top is no saddle, and one to no well ends under 0.05 eV below its top. band's_warnings are the program's own codes. estimated_change_at_a_relaxed_volume_eV comes from the pressures and the bulk modulus, and isn't included in any value.", "lab_check": "This missed its check. In 14 cases in glasses of metals alone, changes between guests in the main method's mean activation over the host's own atom were set against those in measured activation energies of diffusion (Hahn et al., 1987; Dörner and Mehrer, 1991; Sharma et al., 1994; Faupel et al., 2003). They were off by a mean of 0.28 eV, or 99% of their measured size, and 3 of the 6 over 0.3 eV had the right sign. No barrier, binding, substitution energy or vacancy's energy was checked by itself.", "known_errors": "Sites differ, and one guest's barriers in one host scatter by a median 60% of their mean. A missed path leaves a barrier too high. Twice as many bowed paths from another seed moved 48 barriers by a mean of 0.000 eV (0.0% of their mean size). Going from the one k-point to the mesh moved 1309 barriers of voids and vacancies by a mean of 0.05 eV (5% of their mean size), and a 3×3×3 mesh then moved 16 voids' barriers by a mean of 0.02 eV (1% of their mean size). VASP's r²SCAN, on the same structures, differed from 23 barriers by a mean of 0.005 eV (0.5% of their mean size). The test of a top's order left 13 voids' barriers unchanged, 12 of them in metallic glasses. Three more, in trial cells of nitrides, gave no comparison, as the repeat found a lower start. No larger cell was tried.", "the_host": {"cells": "3 periodic cells with no surface, chosen from four or five for a low energy and no strong Bragg peak, though so small a cell can be partly ordered or demixed. Learned potentials quenched them from the melt (NEP89, under 1 GPa, at about 7 and 30 K/ps; PET-MAD-S 1.6 at about 50 K/ps). The learned PET-MAD-S 1.6 annealed each briefly and kept whichever of 570 or more local disturbances, swaps of unlike atoms among them, lowered it, and r²SCAN relaxed it to about zero stress. Such a glass can still settle further, and a deposited film can be more porous, less pure or crystalline.", "atoms_in_a_cell": {"Ru": 50, "Zr": 50}, "in_r²SCAN_without_spin": {"density_g_cm3": 8.82, "one_cell's_rough_bulk_modulus_GPa": 170, "states_at_the_Fermi_level_per_eV_and_atom": 0.71}}, "over_the_hops": {"on_Ru_sites": {"substitution_energy_eV": {"count": 3, "mean": {"r²SCAN": -0.47, "PBEsol": -0.48, "RPBE": -0.44}, "r²SCAN's_range": [-1.1, -0.09], "r²SCAN's_standard_error": 0.32, "methods'_agreement_beyond_0.05_eV": {"on_each_member's_sign": {"agree": 3, "disagree": 0}, "on_each_pair's_order": {"agree": 3, "disagree": 0}}}, "binding_to_the_vacancy_eV": {"count": 3, "mean": {"r²SCAN": -0.24, "PBEsol": -0.23, "RPBE": -0.21}, "r²SCAN's_range": [-0.31, -0.18], "r²SCAN's_standard_error": 0.04, "methods'_agreement_beyond_0.05_eV": {"on_each_member's_sign": {"agree": 3, "disagree": 0}, "on_each_pair's_order": {"agree": 2, "disagree": 0, "too_close_to_tell": 1}}}, "barrier_eV": {"count": 3, "mean": {"r²SCAN": 1.31, "PBEsol": 1.23, "RPBE": 1.2}, "r²SCAN's_range": [0.8, 1.97], "r²SCAN's_standard_error": 0.35, "methods'_agreement_beyond_0.05_eV": {"on_each_member's_sign": {"agree": 3, "disagree": 0}, "on_each_pair's_order": {"agree": 3, "disagree": 0}}}, "activation_over_the_host's_own_atom_eV": {"count": 3, "mean": {"r²SCAN": 0.55, "PBEsol": 0.44, "RPBE": 0.46}, "r²SCAN's_range": [0.44, 0.69], "r²SCAN's_standard_error": 0.07, "methods'_agreement_beyond_0.05_eV": {"on_each_member's_sign": {"agree": 3, "disagree": 0}, "on_each_pair's_order": {"agree": 2, "disagree": 0, "too_close_to_tell": 1}}}}, "on_Zr_sites": {"substitution_energy_eV": {"count": 1, "mean": {"r²SCAN": 0.36, "PBEsol": 0.36, "RPBE": 0.35}, "methods'_agreement_beyond_0.05_eV": {"on_each_member's_sign": {"agree": 1, "disagree": 0}}}, "binding_to_the_vacancy_eV": {"count": 1, "mean": {"r²SCAN": -0.01, "PBEsol": 0.04, "RPBE": 0.02}, "methods'_agreement_beyond_0.05_eV": {"on_each_member's_sign": {"agree": 0, "disagree": 0, "too_close_to_tell": 1}}}, "barrier_eV": {"count": 1, "mean": {"r²SCAN": 0.31, "PBEsol": 0.32, "RPBE": 0.29}, "methods'_agreement_beyond_0.05_eV": {"on_each_member's_sign": {"agree": 1, "disagree": 0}}}, "activation_over_the_host's_own_atom_eV": {"count": 1, "mean": {"r²SCAN": -0.02, "PBEsol": -0.03, "RPBE": -0.06}, "methods'_agreement_beyond_0.05_eV": {"on_each_member's_sign": {"agree": 0, "disagree": 0, "too_close_to_tell": 1}}}}}, "hops": [{"hop": 1, "cell": 1, "between_sites_of": "Ru", "barrier_eV": {"r²SCAN": 0.8, "PBEsol": 0.79, "RPBE": 0.75}, "end_over_start_eV": {"r²SCAN": 0.39, "PBEsol": 0.46, "RPBE": 0.4}, "substitution_energy_eV": {"r²SCAN": -1.1, "PBEsol": -1.09, "RPBE": -1.0}, "binding_to_the_vacancy_eV": {"r²SCAN": -0.24, "PBEsol": -0.17, "RPBE": -0.18}, "activation_over_the_host's_own_atom_eV": {"r²SCAN": 0.51, "PBEsol": 0.4, "RPBE": 0.43}, "barrier_of_the_host's_own_atom_eV": {"r²SCAN": 0.53, "PBEsol": 0.56, "RPBE": 0.5}, "vacancy's_formation_energy_with_no_guest_eV": {"r²SCAN": 1.42, "PBEsol": 1.46, "RPBE": 1.37}, "log10_of_the_hop's_rate_per_s": {"100 °C": {"r²SCAN": 2.1, "PBEsol": 2.2, "RPBE": 2.7, "spread": 0.6}, "400 °C": {"r²SCAN": 7.1, "PBEsol": 7.2, "RPBE": 7.5, "spread": 0.4}}, "in_r²SCAN": {"with_no_vacancy": {"distance_from_the_site_Å": 0.4, "neighbours": {"Ru": {"count": 4, "shortest_Å": 2.56, "mean_Å": 2.64}, "Zr": {"count": 6, "shortest_Å": 2.9, "mean_Å": 3.05}}, "charge_e": 1.14, "volume_Å³": 11.2, "moment_μB": 0.0}, "at_the_start": {"neighbours": {"Ru": {"count": 3, "shortest_Å": 2.56, "mean_Å": 2.62}, "Zr": {"count": 7, "shortest_Å": 2.85, "mean_Å": 3.08}}, "charge_e": 0.71, "volume_Å³": 14.7, "moment_μB": 0.0, "atoms_near": "Ru 1.79 -1.28 1.31; Ru -2.51 -0.73 -0.16; Ru -1.82 1.79 -0.79; Zr -0.96 -2.16 1.58; Zr 0.87 2.62 -1.05; Zr 1.44 1.62 2.08; Zr -1.23 -0.06 -2.83; Zr -0.60 -2.66 -1.48; Zr 2.49 -1.73 -1.26; Zr -2.38 0.55 2.24; Ru -0.07 -0.31 3.34"}, "at_the_top": {"neighbours": {"Ru": {"count": 1, "shortest_Å": 2.5, "mean_Å": 2.5}, "Zr": {"count": 6, "shortest_Å": 2.8, "mean_Å": 3.02}}, "charge_e": -0.02, "volume_Å³": 19.2, "moment_μB": 0.0, "atoms_near": "Ru 0.45 -1.54 1.91; Zr 1.34 -2.33 -0.76; Zr -0.89 2.63 -0.40; Zr 0.29 0.10 -2.93; Zr -0.29 1.28 2.63; Zr -2.67 -0.24 -1.93; Ru 1.35 2.55 -1.62; Zr 2.64 0.16 2.06; Zr 3.16 0.28 -1.33; Zr -1.87 -2.89 -0.81; Ru 1.04 3.14 1.28"}, "moving_most_across_the_top": "the guest", "at_the_end": {"neighbours": {"Ru": {"count": 4, "shortest_Å": 2.56, "mean_Å": 2.73}, "Zr": {"count": 7, "shortest_Å": 2.91, "mean_Å": 3.0}}, "charge_e": 0.17, "volume_Å³": 15.7, "moment_μB": 0.0}, "jump_Å": 2.81, "neighbours_left_behind": 5, "other_atoms_that_moved_over_1_Å": ["Zr 1.5"], "band": [[0.0, 0.0], [0.2, 0.05], [0.5, 0.2], [1.0, 0.69], [1.6], [2.2, 0.8], [2.5, 0.73], [2.6, 0.6], [2.7, 0.5], [2.8, 0.41]], "moved_with_spin": false, "rise_in_the_cell's_pressure_from_start_to_top_GPa": 0.0, "estimated_change_at_a_relaxed_volume_eV": {"barrier": 0.0}}, "notes_on_the_results": {"doubts": ["At the end, a host atom lies over 1 Å from its place in the hop of the host's own atom."]}}, {"hop": 2, "cell": 1, "between_sites_of": "Ru", "barrier_eV": {"r²SCAN": 1.15, "PBEsol": 1.1, "RPBE": 1.07}, "end_over_start_eV": {"r²SCAN": 0.74, "PBEsol": 0.64, "RPBE": 0.65}, "substitution_energy_eV": {"r²SCAN": -0.24, "PBEsol": -0.26, "RPBE": -0.23}, "binding_to_the_vacancy_eV": {"r²SCAN": -0.31, "PBEsol": -0.32, "RPBE": -0.3}, "activation_over_the_host's_own_atom_eV": {"r²SCAN": 0.44, "PBEsol": 0.4, "RPBE": 0.42}, "barrier_of_the_host's_own_atom_eV": {"r²SCAN": 1.02, "PBEsol": 1.01}, "vacancy's_formation_energy_with_no_guest_eV": {"r²SCAN": 0.53, "PBEsol": 0.53, "RPBE": 0.5}, "log10_of_the_hop's_rate_per_s": {"100 °C": {"r²SCAN": -2.6, "PBEsol": -2.0, "RPBE": -1.5, "spread": 1.1}, "400 °C": {"r²SCAN": 4.6, "PBEsol": 4.9, "RPBE": 5.2, "spread": 0.6}}, "in_r²SCAN": {"with_no_vacancy": {"distance_from_the_site_Å": 0.2, "neighbours": {"Ru": {"count": 3, "shortest_Å": 2.52, "mean_Å": 2.63}, "Zr": {"count": 7, "shortest_Å": 2.76, "mean_Å": 2.92}}, "charge_e": 0.72, "volume_Å³": 12.6, "moment_μB": 0.0}, "at_the_start": {"neighbours": {"Ru": {"count": 2, "shortest_Å": 2.68, "mean_Å": 2.7}, "Zr": {"count": 7, "shortest_Å": 2.81, "mean_Å": 2.91}}, "charge_e": -0.18, "volume_Å³": 19.4, "moment_μB": 0.0, "atoms_near": "Ru 2.06 -1.69 -0.32; Ru 0.60 1.86 1.88; Zr 2.12 1.83 -0.19; Zr -0.56 -2.73 0.60; Zr -1.54 0.11 2.46; Zr 1.16 -0.79 -2.56; Zr 1.88 -0.84 2.10; Zr -1.62 2.48 -0.22; Zr -2.61 -0.58 -1.35"}, "at_the_top": {"neighbours": {"Ru": {"count": 2, "shortest_Å": 2.95, "mean_Å": 2.95}, "Zr": {"count": 6, "shortest_Å": 2.71, "mean_Å": 2.96}}, "charge_e": -0.59, "volume_Å³": 22.9, "moment_μB": 0.0, "atoms_near": "Zr -1.88 1.69 0.97; Zr 2.54 0.55 0.89; Zr 1.36 -2.09 -1.51; Ru 0.86 2.78 0.48; Ru 0.76 0.77 2.75; Zr -2.53 -1.56 -0.34; Zr 1.90 1.18 -2.23; Zr -1.21 -0.01 -2.99; Zr -1.34 -0.86 3.16"}, "moving_most_across_the_top": "the guest", "at_the_end": {"neighbours": {"Ru": {"count": 2, "shortest_Å": 2.72, "mean_Å": 2.89}, "Zr": {"count": 7, "shortest_Å": 2.73, "mean_Å": 2.89}}, "charge_e": -0.49, "volume_Å³": 21.0, "moment_μB": 0.0}, "jump_Å": 2.47, "neighbours_left_behind": 5, "other_atoms_that_moved_over_1_Å": [], "band": [[0.0, 0.0], [0.2, 0.14], [0.8, 0.7], [1.6], [2.1, 0.88], [2.4, 0.74], [2.5, 0.65]], "moved_with_spin": false, "rise_in_the_cell's_pressure_from_start_to_top_GPa": 0.05, "estimated_change_at_a_relaxed_volume_eV": {"barrier": 0.0}}}, {"hop": 3, "cell": 2, "between_sites_of": "Zr", "barrier_eV": {"r²SCAN": 0.31, "PBEsol": 0.32, "RPBE": 0.29}, "end_over_start_eV": {"r²SCAN": -0.16, "PBEsol": -0.1, "RPBE": -0.12}, "substitution_energy_eV": {"r²SCAN": 0.36, "PBEsol": 0.36, "RPBE": 0.35}, "binding_to_the_vacancy_eV": {"r²SCAN": -0.01, "PBEsol": 0.04, "RPBE": 0.02}, "activation_over_the_host's_own_atom_eV": {"r²SCAN": -0.02, "PBEsol": -0.03, "RPBE": -0.06}, "barrier_of_the_host's_own_atom_eV": {"r²SCAN": 0.35, "PBEsol": 0.32, "RPBE": 0.33}, "vacancy's_formation_energy_with_no_guest_eV": {"r²SCAN": 3.12, "PBEsol": 3.28, "RPBE": 2.94}, "log10_of_the_hop's_rate_per_s": {"100 °C": {"r²SCAN": 8.7, "PBEsol": 8.5, "RPBE": 9.0, "spread": 0.5}, "400 °C": {"r²SCAN": 10.8, "PBEsol": 10.7, "RPBE": 11.0, "spread": 0.3}}, "in_r²SCAN": {"with_no_vacancy": {"distance_from_the_site_Å": 0.3, "neighbours": {"Ru": {"count": 6, "shortest_Å": 2.6, "mean_Å": 2.77}, "Zr": {"count": 5, "shortest_Å": 2.94, "mean_Å": 3.11}}, "charge_e": 1.24, "volume_Å³": 10.2, "moment_μB": 0.0}, "at_the_start": {"neighbours": {"Ru": {"count": 6, "shortest_Å": 2.61, "mean_Å": 2.75}, "Zr": {"count": 5, "shortest_Å": 3.03, "mean_Å": 3.17}}, "charge_e": 1.33, "volume_Å³": 10.2, "moment_μB": 0.0, "atoms_near": "Ru 0.52 -1.91 -1.70; Ru -2.58 -0.38 -0.25; Ru -1.54 2.17 0.35; Ru 1.78 -0.08 2.14; Ru 2.67 0.91 -0.10; Ru 1.48 0.89 -2.40; Zr 0.59 2.35 1.82; Zr 2.25 -2.10 0.57; Zr -1.82 0.96 -2.38; Zr 0.41 2.90 -1.32; Ru 0.10 -2.22 2.34; Zr -1.45 -2.98 0.25"}, "at_the_top": {"neighbours": {"Ru": {"count": 5, "shortest_Å": 2.51, "mean_Å": 2.69}, "Zr": {"count": 2, "shortest_Å": 2.93, "mean_Å": 3.02}}, "charge_e": 1.4, "volume_Å³": 10.7, "moment_μB": 0.0, "atoms_near": "Ru -2.17 -0.27 -1.23; Ru -0.99 2.33 -0.62; Ru 0.70 -2.13 1.37; Ru 2.42 0.09 1.17; Zr 1.22 2.54 0.83; Ru 0.46 0.13 2.96; Zr -0.88 -2.89 -0.71; Ru 1.10 -1.78 -2.66; Zr 2.79 -1.95 -0.38; Zr -1.49 1.84 2.53; Ru 3.20 1.05 -1.14"}, "moving_most_across_the_top": "the guest", "at_the_end": {"neighbours": {"Ru": {"count": 7, "shortest_Å": 2.51, "mean_Å": 2.72}, "Zr": {"count": 4, "shortest_Å": 2.94, "mean_Å": 3.18}}, "charge_e": 1.51, "volume_Å³": 9.1, "moment_μB": 0.0}, "jump_Å": 2.54, "neighbours_left_behind": 7, "other_atoms_that_moved_over_1_Å": [], "band": [[0.0, 0.0], [0.5, 0.13], [1.1, 0.26], [1.5, 0.21], [1.9, 0.08], [2.3, -0.09], [2.5, -0.13]], "moved_with_spin": false, "rise_in_the_cell's_pressure_from_start_to_top_GPa": 0.16, "estimated_change_at_a_relaxed_volume_eV": {"barrier": 0.02}}}, {"hop": 4, "cell": 3, "between_sites_of": "Ru", "barrier_eV": {"r²SCAN": 1.97, "PBEsol": 1.79, "RPBE": 1.77}, "end_over_start_eV": {"r²SCAN": 1.14, "PBEsol": 1.08, "RPBE": 1.0}, "substitution_energy_eV": {"r²SCAN": -0.09, "PBEsol": -0.1, "RPBE": -0.09}, "binding_to_the_vacancy_eV": {"r²SCAN": -0.18, "PBEsol": -0.21, "RPBE": -0.16}, "activation_over_the_host's_own_atom_eV": {"r²SCAN": 0.69, "PBEsol": 0.51, "RPBE": 0.55}, "barrier_of_the_host's_own_atom_eV": {"r²SCAN": 1.46, "PBEsol": 1.49, "RPBE": 1.38}, "vacancy's_formation_energy_with_no_guest_eV": {"PBEsol": 0.85, "RPBE": 0.92}, "log10_of_the_hop's_rate_per_s": {"100 °C": {"r²SCAN": -13.7, "PBEsol": -11.3, "RPBE": -11.0, "spread": 2.7}, "400 °C": {"r²SCAN": -1.6, "PBEsol": -0.3, "RPBE": -0.1, "spread": 1.5}}, "in_r²SCAN": {"with_no_vacancy": {"distance_from_the_site_Å": 0.2, "neighbours": {"Ru": {"count": 3, "shortest_Å": 2.65, "mean_Å": 2.67}, "Zr": {"count": 8, "shortest_Å": 2.79, "mean_Å": 2.95}}, "charge_e": 0.24, "volume_Å³": 14.7, "moment_μB": 0.0}, "at_the_start": {"neighbours": {"Ru": {"count": 2, "shortest_Å": 2.58, "mean_Å": 2.59}, "Zr": {"count": 8, "shortest_Å": 2.77, "mean_Å": 2.93}}, "charge_e": -0.46, "volume_Å³": 18.8, "moment_μB": 0.0, "atoms_near": "Ru 0.49 2.47 0.52; Ru -2.06 1.58 0.29; Zr -2.31 -1.13 1.02; Zr 2.23 0.66 1.55; Zr 0.81 -2.18 1.70; Zr -1.90 -0.03 -2.17; Zr 0.65 1.97 -2.02; Zr 2.39 -0.79 -1.56; Zr -0.59 0.58 2.93; Zr -0.45 -2.81 -1.49"}, "at_the_top": {"neighbours": {"Zr": {"count": 6, "shortest_Å": 2.69, "mean_Å": 2.94}}, "charge_e": -0.91, "volume_Å³": 24.5, "moment_μB": 0.0, "atoms_near": "Zr -1.65 -2.12 -0.10; Zr 2.70 0.39 -0.26; Zr 0.06 2.88 -0.58; Zr -2.72 1.01 -0.60; Zr 1.13 1.60 2.30; Zr -1.24 -0.59 -2.97; Zr 0.23 -1.16 3.21; Ru 2.65 -1.48 1.63; Ru 0.83 -3.29 -0.60; Ru 0.96 0.92 -3.24; Zr -2.63 -0.03 2.34"}, "moving_most_across_the_top": "the guest", "at_the_end": {"neighbours": {"Ru": {"count": 1, "shortest_Å": 2.44, "mean_Å": 2.44}, "Zr": {"count": 7, "shortest_Å": 2.79, "mean_Å": 2.89}}, "charge_e": -0.63, "volume_Å³": 21.5, "moment_μB": 0.0}, "jump_Å": 3.15, "neighbours_left_behind": 6, "other_atoms_that_moved_over_1_Å": [], "band": [[0.0, 0.0], [0.0, 0.08], [0.1, 0.27], [0.4, 0.73], [1.1, 1.52], [1.9, 1.85], [2.6, 1.61], [2.9, 1.36], [3.1, 1.25], [3.1, 1.12], [3.1, 1.08]], "moved_with_spin": false, "rise_in_the_cell's_pressure_from_start_to_top_GPa": 0.07, "estimated_change_at_a_relaxed_volume_eV": {"barrier": 0.0}}}], "run_times": ["r²SCAN relaxations and elastic bands in our DFT code, for a hop into a vacancy (99 atoms): 54 s on one H100.", "searches for lower electronic states, and single points in r²SCAN, PBEsol and RPBE, in our DFT code, 10 runs (99 to 100 atoms): 42 to 128 s each on one H200.", "a search for paths on the learned potential PET-MAD-S 1.6, 4 runs (99 atoms): 461 to 785 s each on 4 vCPUs (AMD EPYC).", "r²SCAN relaxations and elastic bands in our DFT code, for a hop into a vacancy, 4 runs (99 atoms): 585 to 806 s each on 16 vCPUs (AMD EPYC, Intel Xeon).", "r²SCAN relaxations in our DFT code, of a guest on the host's site, 4 runs (100 atoms): 195 to 250 s each on 8 vCPUs (AMD EPYC).", "searches for lower electronic states, and single points in r²SCAN, PBEsol and RPBE, in our DFT code, 4 runs (100 atoms): 1,079 to 1,508 s each on 16 vCPUs (AMD EPYC).", "r²SCAN relaxations and elastic bands in our DFT code, for a hop into a vacancy, 3 runs (99 atoms): 30 to 33 s each on one H200.", "r²SCAN relaxation of an element's crystal in our DFT code, 3 runs (1 to 2 atoms): 6 to 12 s each on 8 vCPUs (AMD EPYC).", "PBEsol relaxation of an element's crystal in our DFT code, 3 runs (1 to 2 atoms): 5 to 9 s each on 8 vCPUs (AMD EPYC).", "RPBE relaxation of an element's crystal in our DFT code, 3 runs (1 to 2 atoms): 6 to 9 s each on 8 vCPUs (AMD EPYC).", "searches for lower electronic states, and single points in r²SCAN, PBEsol and RPBE, in our DFT code (100 atoms): 48 s on one H100."]}